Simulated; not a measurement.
{"formula": "Li2Cr2O7·2H2O", "space_group": "C2/c", "property": "effective masses", "method": {"name": "r²SCAN without spin–orbit coupling or phonons, as the bare bands' conductivity masses, averaged over each edge's carriers at 300 K", "program": "The DFT code and BoltzTraP2 26.3.1"}, "notes": ["A carrier's mass is the harmonic mean over directions.", "The distance to the next band is the least at one k-point, among the states within 0.1 eV of the edge.", "A density-of-states mass gives the effective density of states at 300 K, and can lie under the conductivity mass where a band isn't parabolic.", "Coordinates of k are in the reciprocal axes of the conventional cell.", "The remaining notes are on the crystal's structure and ground state.", "In a chromate or an alkali metal's vanadate, the gap in r²SCAN can be too wide, as four were by 15 to 23% in our tests."], "caution": "Some of these results are doubtful; see the notes after them.", "structure": {"cell": {"a": 7.443, "b": 7.714, "c": 12.672, "beta": 95.91}, "sites": [["Li", "4c", 0.25, 0.25, 0], ["Li", "4e", 0, 0.7333, 0.25], ["Cr", "8f", 0.1283, 0.366, 0.3602], ["O", "4e", 0, 0.4645, 0.25], ["O", "8f", 0.0053, 0.298, 0.0584], ["O", "8f", 0.1027, 0.1164, 0.8697], ["O", "8f", 0.2456, 0.208, 0.3192], ["O", "8f", 0.2388, 0.0125, 0.0861], ["H", "8f", 0.0025, 0.0671, 0.6013], ["H", "8f", 0.1706, 0.0143, 0.8513]], "relaxed_in": "r²SCAN", "starting_structure": "a calculated one from the Materials Project"}, "values": {"electron_mass_mₑ": 6.7, "electron_masses_by_direction_mₑ": {"at 17° from [101]": 4.5, "along b": 8.6, "at 12° from [10−1]": 8.8}, "electron_density_of_states_mass_mₑ": 5.0, "effective_density_of_conduction_states_at_300_K_per_cm3": 2.8e+20, "conduction_bottom_at": "zone-boundary point k = (0, 1, 0)", "distance_to_the_next_conduction_band_eV": 0.0, "hole_mass_mₑ": 9.2, "hole_masses_by_direction_mₑ": {"along b": 6.9, "along a": 7.6, "normal to the ab plane": 20}, "hole_density_of_states_mass_mₑ": 7.1, "effective_density_of_valence_states_at_300_K_per_cm3": 4.8e+20, "valence_top_at": "Γ", "distance_to_the_next_valence_band_eV": 0.0}, "ground_state": {"method": "r²SCAN", "program": "dft", "energy_above_hull_meV_per_atom": 0, "magnetic_order": "none"}, "notes_on_the_results": {"notes": ["The remaining notes are on the crystal's structure and ground state.", "Learned potentials relaxed some other structures of this formula and put them higher, and DFT didn't calculate them, so one may still be lower."], "on_the_method": {"known_error": "We have no test on bands as narrow as its electrons' and holes', whose masses depend strongly on the functional, and whose real carriers often hop as small polarons."}}, "run_times": {"this_property": ["r²SCAN single point with band energies, 5 runs (34 atoms, 30 k-points): from 8 s (bands at 26 k-points) to 36 s (bands at 320 k-points) on 16 vCPUs (AMD EPYC), summing to 1.9 min.", "BoltzTraP2, band interpolation and Boltzmann transport (34 atoms, 14 bands, 338 irreducible k-points): 8 s on 4 vCPUs (AMD EPYC).", "Together these used 31 vCPU-minutes."]}}